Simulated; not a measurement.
{"formula": "Ca8La", "space_group": "I4/mmm", "property": "magnetic ground state among collinear orders", "method": {"name": "r²SCAN", "program": "dft", "known_error": "On metals with no moment on V to Ni or in an f shell in our tests, it told rightly whether a magnet has a net moment or is an antiferromagnet in 4 of 7, gave moments to 7 of 18 that have no magnetic order, and made weak magnets' moments several times too large. Its competing phases and elements may have used any of our builds. Put on one zero, their energies agreed within 0.13 meV per atom in nine of ten, but about one magnetic run in fifty ended in another state."}, "notes": ["The moments are spins alone, and a site's is that within a sphere whose radius is about 0.4 of its atom's shortest bond.", "A label such as Ca1 counts that element's sites, in the structure's order.", "r²SCAN can give a metal moments that are too large, or that the real one lacks, and can choose the wrong order."], "caution": "Some of these results are doubtful; see the notes after them.", "structure": {"cell": {"a": 11.62, "c": 5.715}, "sites": [["Ca", "8h", 0.3356, 0.3356, 0], ["Ca", "8i", 0.3313, 0, 0], ["La", "2a", 0, 0, 0]], "relaxed_in": "r²SCAN", "starting_structure": "a calculated one from the Alexandria database"}, "values": {"magnetic_order": "antiferromagnetic", "kind_of_order_is_decided_in_this_method": true, "net_moment_μB_per_formula_unit": 0.0, "site_moments_μB": {"Ca1": [0.03, -0.03], "La": [0.79, -0.79]}}, "ground_state": {"method": "r²SCAN", "program": "dft", "energy_above_hull_meV_per_atom": 28}, "notes_on_the_results": {"notes": ["By their coarse meshes of k-points, the list's energies can be several meV off.", "Spins are opposed in half of the La–La pairs at 5.71 Å. The spins form (101) layers 5.1 Å apart, two up and two down.", "This is the lowest state found from six collinear starts. The list's distances and energies, per La, are from rougher runs with fewer k-points, on the structure relaxed from parallel spins. With the two compared states relaxed and with the full k-points, this state lies 26 meV per La below parallel spins. The list leaves out the state without moments, which lies at +142.", "In its magnetic order, a distortion shifts atoms by up to 0.06 Å, which is averaged out in the structure that is given."]}}